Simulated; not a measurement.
{"formula": "Mg3Pd4Pt3P2", "space_group": "Cmmm", "property": "orbital make-up of the electronic states", "method": {"name": "r²SCAN, with Löwdin's projections of the states", "program": "our DFT code", "known_error": "In our tests on 61 crystals, our DFT code and VASP agreed within 0.05 eV on a centre and 1 point on a share nine times in ten, but another choice of orbitals often changes a share by 10 to 60% of itself, and typically moves a centre by 0.1 eV, or by 0.3 for an early metal's d and 0.7 for a metal's p."}, "notes": ["Our DFT code projects the states on free atoms' orbitals, made orthogonal by Löwdin's method, and our own script averages over energy, so counts and shares are approximate.", "A shell's centre is the mean energy of the middle 80% of its filled states, over all its element's atoms, and its marks are the means around their 10% and 90% points. Its count includes its share of the bonds, so a formally empty shell has one too.", "Energies are from the Fermi level, and states are counted down to −12 eV, or −17 for P 3p. A shell may have gaps between its marks, so its centre is a mean and needn't be a level. Weight in a distant band can pull a mark far out, and the centre too.", "Densities of states are of both spins, and are converged to about 5%, except beside narrow peaks and in dips. Those at the Fermi level are averaged over about 0.1 eV, so beside a steep edge they take in its tail.", "These states are calculated without spin–orbit coupling, which would split Pt 5d."], "caution": "Some of these results are doubtful; see the notes after them.", "values": {"filled_shells": {"Pd 4d": {"electrons_per_atom": 9.4, "centre_eV": -3.16, "lower_mark_eV": -5.3, "upper_mark_eV": -1.5}, "Pt 5d": {"electrons_per_atom": 9.0, "centre_eV": -3.81, "lower_mark_eV": -6.0, "upper_mark_eV": -2.0}, "P 3p": {"electrons_per_atom": 3.6, "centre_eV": -5.0, "lower_mark_eV": -7.3, "upper_mark_eV": -1.1}}, "states_at_the_fermi_level_per_eV_per_atom": 0.29, "mean_states_per_eV_per_atom_in_ranges_from_the_fermi_level": {"−1.5 to 0 eV": 0.39, "−0.3 to 0 eV": 0.29, "0 to 0.3 eV": 0.3, "0 to 1.5 eV": 0.35}, "shares_at_the_fermi_level_percent": {"Pd 4d": 20, "P 3p": 20, "Pt 5d": 15, "the rest": 44}, "states_at_the_fermi_level_per_eV_per_atom_of_its_element": {"Pd 4d": 0.18, "Pt 5d": 0.18, "P 3p": 0.35}}, "structure": {"cell": {"a": 3.856, "b": 26.685, "c": 3.935}, "sites": [["Mg", "2a", 0, 0, 0], ["Mg", "4i", 0, 0.206, 0], ["Pd", "4i", 0, 0.3675, 0], ["Pd", "4j", 0, 0.2872, 0.5], ["Pt", "2c", 0.5, 0, 0.5], ["Pt", "4j", 0, 0.1331, 0.5], ["P", "4j", 0, 0.4148, 0.5]], "relaxed_in": "r²SCAN", "starting_structure": "a calculated one from the Alexandria database"}, "ground_state": {"method": "r²SCAN", "program": "our DFT code", "energy_above_hull_meV_per_atom": 81, "magnetic_order": "none"}, "notes_on_the_results": {"notes": ["Within 1.5 eV of the Fermi level the density of states, per eV and atom and averaged over about 0.1 eV, is highest (0.97) at the lower end of that range. Within 1.5 eV of the Fermi level it is lowest (0.25) at −0.50 eV.", "The rest of the states lies in shells that aren't named, such as most elements' outer s, or in no orbital, as between the atoms. At the Fermi level it is so large that the named shells are a poor description. Most metals' empty p shells aren't projected on, so their neighbours' counts and shares take in part of that weight.", "The remaining notes are on the crystal's structure and ground state.", "The crystal's relaxation began in space group Amm2 with 12 atoms in the primitive cell, and ended within 0.03 Å of the higher symmetry of space group Cmmm."]}, "run_times": {"this_property": ["Our DFT code, r²SCAN single point with density of states (12 atoms, 9×9×9 k-mesh, 17×17×17 k-mesh for the density of states): 2.4 min on 16 vCPUs (Intel Xeon)."]}}